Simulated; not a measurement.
{"formula": "WO3", "space_group": "P-42_1m", "property": "electric field gradients and quadrupole couplings", "method": {"name": "r²SCAN", "program": "dft", "known_error": "In our tests on 74 crystals, 83 quadrupole couplings of various elements lay typically 10% from the measured ones, and within 25% four times in five, though small ones can be far off."}, "notes": ["The gradients are for atoms at rest. Vzz is the tensor's principal value of largest size. A coupling is the size of eQVzz/h, for the isotope's tabulated quadrupole moment Q (Stone, IAEA, INDC(NDS)-0833, 2021). A site's number counts its element's sites in the structure's order.", "Spin–orbit coupling is left out, which can move the gradients at and beside W. In our tests it moved some heavy elements' by next to nothing, and Bi's in Bi₂Se₃ by over half.", "We haven't compared a gradient at W1 and W2 with measurement, so the known error doesn't cover it.", "The remaining notes are on the crystal's structure and ground state.", "A crystal with this formula and space group has been made, but this one began from another, predicted structure, and needn't have the same arrangement of atoms.", "The gap in r²SCAN is typically 20 to 30% too narrow, by our tests.", "With spin–orbit coupling a gap in r²SCAN is usually too narrow, so it needn't be nearer the real one than the gap without."], "caution": "Some of these results are doubtful; see the notes after them.", "values": {"sites": {"W1": {"Vzz_1e21_V_per_m2": 24.6, "asymmetry": 0.75}, "W2": {"Vzz_1e21_V_per_m2": 23.1, "asymmetry": 1.0}, "O1": {"Vzz_1e21_V_per_m2": 1.47, "asymmetry": 0.27, "Vzz_axis": "along c (towards a neighbouring W)", "isotope": "17O", "quadrupole_coupling_size_MHz": 0.912, "highest_NQR_line_MHz": 0.27}, "O2": {"Vzz_1e21_V_per_m2": 4.29, "asymmetry": 0.73, "Vzz_axis": "at right angles to c", "isotope": "17O", "quadrupole_coupling_size_MHz": 2.65, "highest_NQR_line_MHz": 0.735}, "O3": {"Vzz_1e21_V_per_m2": 4.63, "asymmetry": 0.62, "Vzz_axis": "at right angles to c", "isotope": "17O", "quadrupole_coupling_size_MHz": 2.87, "highest_NQR_line_MHz": 0.808}, "O4": {"Vzz_1e21_V_per_m2": 4.93, "asymmetry": 0.49, "Vzz_axis": "at right angles to c (towards a neighbouring W)", "isotope": "17O", "quadrupole_coupling_size_MHz": 3.05, "highest_NQR_line_MHz": 0.878}, "O5": {"Vzz_1e21_V_per_m2": 1.62, "asymmetry": 0.97, "Vzz_axis": "along c (towards a neighbouring W)", "isotope": "17O", "quadrupole_coupling_size_MHz": 1.0, "highest_NQR_line_MHz": 0.266}}}, "structure": {"cell": {"a": 12.007, "c": 3.97}, "sites": [["W", "2c", 0, 0.5, 0.0831], ["W", "8f", 0.0767, 0.207, 0.9293], ["O", "2c", 0, 0.5, 0.5208], ["O", "4e", 0.2879, 0.7879, 0.0163], ["O", "8f", 0.0031, 0.3446, 0.0073], ["O", "8f", 0.0689, 0.8579, 0.9958], ["O", "8f", 0.0761, 0.2069, 0.491]], "relaxed_in": "r²SCAN", "starting_structure": "a calculated one from the Alexandria database"}, "ground_state": {"method": "r²SCAN", "program": "dft", "energy_above_hull_meV_per_atom": 10, "magnetic_order": "none"}, "notes_on_the_results": {"notes": ["By Löwdin's projections, O2's p orbital along the axis of Vzz holds 1.56 electrons, and the two across it 1.66 each on average; O3's p orbital along the axis of Vzz holds 1.55 electrons, and the two across it 1.67 each on average; O4's p orbital along the axis of Vzz holds 1.55 electrons, and the two across it 1.67 each on average. These counts move charge from anions to cations, so they compare only between sites with like neighbours, and to about 0.03 electron. In our tests an imbalance of under 0.2 electron followed the gradient poorly.", "Where the asymmetry is near 1, Vzz's sign and axis say little.", "The remaining notes are on the crystal's structure and ground state.", "The crystal lies 10 meV per atom above another structure of this formula, a measured one (COD 2106293) in space group P-1.", "The ground state's band edges weren't searched for again with spin–orbit coupling, so its gap with that may be too wide."]}, "run_times": {"this_property": ["r²SCAN single point with electric field gradients (40 atoms, 90 k-points): 38 s on 16 vCPUs (AMD EPYC).", "r²SCAN single point (40 atoms, 90 k-points): 48 s on 16 vCPUs (AMD EPYC).", "Together these used 23 vCPU-minutes."]}}